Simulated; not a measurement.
{"formula": "LiV3O8", "space_group": "P2_1/m", "property": "electronic permittivity and Born charges", "method": {"name": "HSE06 perturbation theory, with the ions held, on the structure from r²SCAN", "program": "dft", "known_error": "In our tests of HSE06 on 19 crystals without moments, the electronic permittivity was typically 2% from the measured one, and at worst 35% too low."}, "notes": ["The indices and the reflectance, at normal incidence, hold well below the gap and above the vibrations, and the polarisability is by Clausius and Mossotti's relation. A single permittivity is a mean over directions, and the single index and the reflectance follow from the mean electronic permittivity. The principal indices are listed lowest first, and the birefringence is their spread.", "Tensors have x along a and y in the plane of a and b, and a Born tensor is that of the atom at its site's listed position, with a row for each direction of the field. An element's sites are numbered in the structure's order.", "The structure's stability wasn't tested in HSE06.", "The remaining notes are on the crystal's structure and ground state.", "The gap in r²SCAN is typically 20 to 30% too narrow, by our tests."], "structure": {"cell": {"a": 6.687, "b": 3.547, "c": 11.736, "beta": 104.67}, "sites": [["Li", "2e", 0.1839, 0.25, 0.1818], ["V", "2e", 0.6964, 0.25, 0.0381], ["V", "2e", 0.7304, 0.25, 0.3069], ["V", "2e", 0.8691, 0.25, 0.5808], ["O", "2e", 0.0527, 0.25, 0.4286], ["O", "2e", 0.1809, 0.25, 0.6758], ["O", "2e", 0.3928, 0.25, 0.9589], ["O", "2e", 0.5043, 0.25, 0.22], ["O", "2e", 0.6695, 0.25, 0.4506], ["O", "2e", 0.7628, 0.25, 0.6884], ["O", "2e", 0.8224, 0.25, 0.938], ["O", "2e", 0.8738, 0.25, 0.1731]], "relaxed_in": "r²SCAN", "starting_structure": "a calculated one from the Materials Project"}, "values": {"electronic_permittivity": 4.66, "refractive_index": 2.16, "principal_refractive_indices": [1.865, 2.256, 2.323], "birefringence": 0.458, "reflectance_below_the_gap": 0.134, "electronic_polarisability_Å3_per_formula_unit": 17.7, "electronic_permittivity_tensor": [[3.5, 0, 0.17], [0, 5.4, 0], [0.17, 0, 5.07]], "born_charges_e": [{"site": "Li", "mean": 1.48, "tensor": [[1.65, 0, -0.39], [0, 1.1, 0], [0.25, 0, 1.69]]}, {"site": "V1", "mean": 4.83, "tensor": [[3.16, 0, 0.27], [0, 5.7, 0], [0.62, 0, 5.63]]}, {"site": "V2", "mean": 5.67, "tensor": [[2.69, 0, 0.95], [0, 7.47, 0], [-1.18, 0, 6.84]]}, {"site": "V3", "mean": 4.96, "tensor": [[3.3, 0, -0.15], [0, 6.76, 0], [1.12, 0, 4.82]]}, {"site": "O1", "mean": -2.76, "tensor": [[-1.36, 0, -0.17], [0, -5.71, 0], [-0.49, 0, -1.2]]}, {"site": "O2", "mean": -2.83, "tensor": [[-1.14, 0, -0.5], [0, -5.97, 0], [-0.26, 0, -1.39]]}, {"site": "O3", "mean": -2.43, "tensor": [[-1.49, 0, -0.56], [0, -4.71, 0], [-0.82, 0, -1.08]]}, {"site": "O4", "mean": -1.45, "tensor": [[-1.74, 0, -0.84], [0, -0.57, 0], [-0.93, 0, -2.04]]}, {"site": "O5", "mean": -2.21, "tensor": [[-0.87, 0, -0.39], [0, -1.18, 0], [-0.25, 0, -4.57]]}, {"site": "O6", "mean": -1.44, "tensor": [[-1.45, 0, 1.18], [0, -0.82, 0], [0.88, 0, -2.04]]}, {"site": "O7", "mean": -1.57, "tensor": [[-1.69, 0, 1.07], [0, -0.85, 0], [1.29, 0, -2.18]]}, {"site": "O8", "mean": -2.25, "tensor": [[-1.05, 0, -0.46], [0, -1.21, 0], [-0.22, 0, -4.51]]}]}, "ground_state": {"method": "r²SCAN", "program": "dft", "energy_above_hull_meV_per_atom": 0, "magnetic_order": "none"}, "run_times": {"this_property": ["HSE06 single point (24 atoms, 18 k-points): 18 s on 16 vCPUs (AMD EPYC).", "HSE06 DFPT permittivity and Born charges with their ground state (24 atoms, 18 k-points, further k-points of its own for the field's response): 1.9 min on 16 vCPUs (AMD EPYC).", "Together these used 35 vCPU-minutes."]}}